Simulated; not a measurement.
{"material": "Zn0.67Mg0.33O with Y on 8.33% of the cation sites and compensating vacancies on 4.17% of the cation sites, stress-free", "wanted": "its permittivity, stiffness and piezoelectric constants", "series": ["Zn0.67Mg0.33O with 4 X on cation sites and 2 cation vacancies, in a cell of 48 formula units, stress-free: the element X changes", "Zn0.67Mg0.33O with 2n Y on cation sites and n cation vacancies, in a cell of 48 formula units, stress-free: the number n changes"], "method": "Plane-wave PAW DFT in our DFT code, at 0 K, in a neutral periodic cell of 48 formula units, Zn26Mg16Y4O48, with a smooth cutoff centred at 570 eV (510 in HSE06). Structures were searched with the learned potential PET-MAD, and relaxed on the forces of r²SCAN+rVV10. The cations are in one fixed quasi-random arrangement. Vacancies and guest anions are on the lowest sites that a search of the stress-free phase found. The cell's a and c are relaxed, and it keeps its hexagonal shape. Values in r²SCAN, PBEsol, LDA and HSE06 are each relaxed again in that functional, on its own lattice. Gaps are between the last filled and the first empty level on four k-points that include Γ, after a search for lower electronic states. Optical permittivities and Born charges are by perturbation theory, on k-points that our DFT code refines. The ions' harmonic response, the stiffness and the Berry phases are by finite differences on a shifted 2×2×2 k-mesh, and in HSE06 on those four points.", "definitions": "Permittivities are relative and at fixed strain, stiffnesses are at fixed field, and piezoelectric constants are the proper ones. All are those of one domain, with no part from moving walls, hopping defects or a change of phase. Axis 3 is c, from a cation to the anion that it bonds along c, and the tensors are averaged about it. d33f = e33/C33 and e31f = e31 − e33·C13/C33 are a clamped film's, kt² = e33²/(e33² + ε₀·ε33·C33), and the sound speed is the longitudinal one at open circuit. The effective polar frequency is that at which one vibration with all the Born charges' strength would give the ions' part of the permittivity. The shifts are means along axis 3, for a field or a strain along it, and linearity is tested only there. Coordinations are Hoppe's effective ones.", "known_errors": ["Mean errors of r²SCAN+rVV10 against measurements at room temperature, with marks that were set beforehand: undoped wurtzites' stiffness, 5% on 15 values (mark 10%); undoped wurtzites' piezoelectric constants, 17% on 6 values (mark 20%); undoped wurtzites' static permittivity, 8% on 5 values (mark 15%); d33 in wurtzite alloys other than AlScN, 57% on 4 values (mark 30%), which misses; their gain in d33, 37% on 6 changes with doping (mark 50%); wurtzites' optical permittivity, 12% on 11 values (mark 10%) and 37% on 5 changes with doping (mark 50%), which misses.", "For ZnO and its alloys alone, the sizes were off by these amounts: static permittivity +12 to +18% (2 values); constants e +9 to +43% (3 values); constants d +71 to +122% (2 values); stiffness −19 to +14% (5 values); optical permittivity +13 to +20% (7 values).", "Most alloys' measured values are films' or resonators', and laboratories differ by up to about half, so that error may not all be the method's. Strained films, GaN's piezoelectric constants and hosts other than AlN, GaN and ZnO weren't checked against measurements.", "Against denser k-meshes, in three alloys, the semilocal permittivities, stiffnesses and e33 moved by 0.2% at most, and the shears' e by under 2%.", "In 8 polar cells VASP, along our DFT code's patterns of shifts, differed on average by 12.6% in the ions' part of ε33, 1.2% in e33 and 0.3% in C33.", "In 12 nitride alloys, the standard deviation between two or three quasi-random arrangements was 0 to 8% in e33, 1 to 12% in d33f and 0 to 5% in ε33."], "phases": {"wurtzite": {"static_permittivity_33": {"r²SCAN+rVV10": 10.38, "r²SCAN": 10.56, "PBEsol": 11.27, "LDA": 10.62, "HSE06": 10.57}, "static_permittivity_11": {"r²SCAN+rVV10": 8.4, "r²SCAN": 8.54, "PBEsol": 9.2, "LDA": 8.69, "HSE06": 8.36}, "optical_permittivity_33": {"r²SCAN+rVV10": 3.69, "r²SCAN": 3.66, "PBEsol": 4.1, "LDA": 4.03, "HSE06": 3.39}, "optical_permittivity_11": {"r²SCAN+rVV10": 3.61, "r²SCAN": 3.58, "PBEsol": 4.0, "LDA": 3.93, "HSE06": 3.32}, "e33_C_per_m2": {"r²SCAN+rVV10": 1.62, "r²SCAN": 1.52, "PBEsol": 1.52, "LDA": 1.66, "HSE06": 1.4}, "e31_C_per_m2": {"r²SCAN+rVV10": -0.78, "r²SCAN": -0.76, "PBEsol": -0.76, "LDA": -0.78, "HSE06": -0.75}, "e15_C_per_m2": {"r²SCAN+rVV10": -0.56, "r²SCAN": -0.55, "PBEsol": -0.55, "LDA": -0.56, "HSE06": -0.54}, "d33_pm_per_V": {"r²SCAN+rVV10": 23.3, "r²SCAN": 20.9, "PBEsol": 22.2, "LDA": 23.5, "HSE06": 18.3}, "d31_pm_per_V": {"r²SCAN+rVV10": -10.7, "r²SCAN": -9.7, "PBEsol": -10.3, "LDA": -10.8, "HSE06": -8.6}, "d15_pm_per_V": {"r²SCAN+rVV10": -14.0, "r²SCAN": -13.4, "PBEsol": -14.4, "LDA": -14.1, "HSE06": -12.3}, "d33f_pm_per_V": {"r²SCAN+rVV10": 9.89, "r²SCAN": 9.24, "PBEsol": 9.68, "LDA": 9.87, "HSE06": 8.5}, "e31f_C_per_m2": {"r²SCAN+rVV10": -1.79, "r²SCAN": -1.67, "PBEsol": -1.68, "LDA": -1.83, "HSE06": -1.55}, "thickness_coupling_kt2_percent": {"r²SCAN+rVV10": 14.8, "r²SCAN": 13.0, "PBEsol": 12.9, "LDA": 14.8, "HSE06": 11.3}, "C33_GPa": {"r²SCAN+rVV10": 163, "r²SCAN": 164, "PBEsol": 157, "LDA": 168, "HSE06": 164}, "C11_GPa": {"r²SCAN+rVV10": 185, "r²SCAN": 184, "PBEsol": 176, "LDA": 190, "HSE06": 186}, "C12_GPa": {"r²SCAN+rVV10": 111, "r²SCAN": 107, "PBEsol": 103, "LDA": 115, "HSE06": 102}, "C13_GPa": {"r²SCAN+rVV10": 102, "r²SCAN": 98, "PBEsol": 95, "LDA": 106, "HSE06": 94}, "C44_GPa": {"r²SCAN+rVV10": 40, "r²SCAN": 41, "PBEsol": 38, "LDA": 40, "HSE06": 44}, "sound_speed_along_c_km_per_s": {"r²SCAN+rVV10": 6.42, "r²SCAN": 6.39, "PBEsol": 6.24, "LDA": 6.41, "HSE06": 6.35}, "gap_eV": {"r²SCAN+rVV10": 2.0, "r²SCAN": 2.01, "PBEsol": 1.44, "LDA": 1.58, "HSE06": 3.1}, "lattice_constants_A": {"r²SCAN+rVV10": [3.266, 5.166], "r²SCAN": [3.274, 5.185], "PBEsol": [3.271, 5.183], "LDA": [3.232, 5.118], "HSE06": [3.282, 5.195]}, "what_explains_them_in_r²SCAN+rVV10": {"c_over_a": 1.582, "mean_u": 0.384, "least_and_most_buckling_of_a_column_A": [0.48, 0.69], "volume_per_cation_site_A3": 23.85, "density_g_per_cm3": 4.659, "by_element": {"Zn": {"coordination": 4.0, "bond_A": 1.973, "bader_charge_e": 1.27, "born_charge_11_33_e": [2.01, 2.04], "shift_against_O_pm_per_MV_per_cm": 0.34, "shift_against_O_pm_per_percent_of_strain": 1.23}, "Mg": {"coordination": 4.0, "bond_A": 1.968, "bader_charge_e": 1.73, "born_charge_11_33_e": [1.89, 1.98], "shift_against_O_pm_per_MV_per_cm": 0.35, "shift_against_O_pm_per_percent_of_strain": 1.55}, "Y": {"coordination": 4.6, "bond_A": 2.203, "bader_charge_e": 2.17, "born_charge_11_33_e": [3.43, 3.69], "shift_against_O_pm_per_MV_per_cm": 0.9, "shift_against_O_pm_per_percent_of_strain": 2.26}, "O": {"coordination": 3.8, "bond_A": 1.981, "bader_charge_e": -1.45, "born_charge_11_33_e": [-2.0, -2.07]}}, "largest_shear_stress_that_the_held_shape_leaves_GPa": 1.0, "vacancies'_and_guest_anions'_sites": [{"what": "cation vacancy", "bonded_sites": ["O", "O", "O", "O"], "nearest_dopant_A": 3.3, "nearest_vacancy_A": 3.3}, {"what": "cation vacancy", "bonded_sites": ["O", "O", "O", "O"], "nearest_dopant_A": 3.2, "nearest_vacancy_A": 3.3}], "effective_polar_frequency_11_33_per_cm": [388, 340], "ions'_part_of_the_permittivity_33": {"linear": 6.69, "between fields of ±1 MV/cm": 6.69}, "with_the_ions_clamped": {"e33_C_per_m2": -0.43, "C33_GPa": 282}, "ions'_part_of_e33_C_per_m2": {"linear": 2.05, "between strains of ±0.5%": 2.05}}}}, "changes": {"from": "ZnO with Mg on 33.3% of the cation sites, stress-free", "the wurtzite phase's static permittivity along c": {"r²SCAN+rVV10": 2.16, "r²SCAN": 2.24, "PBEsol": 2.25, "LDA": 2.13, "HSE06": 2.51, "methods_agree_on_the_sign": "yes"}, "the wurtzite phase's e33, in C/m²": {"r²SCAN+rVV10": 0.17, "r²SCAN": 0.13, "PBEsol": 0.14, "LDA": 0.21, "HSE06": 0.09, "methods_agree_on_the_sign": "yes"}, "the wurtzite phase's d33 with its plane clamped, in pm/V": {"r²SCAN+rVV10": 2.54, "r²SCAN": 2.2, "PBEsol": 2.42, "LDA": 2.85, "HSE06": 1.85, "methods_agree_on_the_sign": "yes"}, "the wurtzite phase's thickness coupling kt², in %": {"r²SCAN+rVV10": 2.0, "r²SCAN": 1.3, "PBEsol": 1.7, "LDA": 2.9, "HSE06": 0.4, "methods_agree_on_the_sign": "yes"}, "the wurtzite phase's C33, in GPa": {"r²SCAN+rVV10": -34, "r²SCAN": -33, "PBEsol": -33, "LDA": -38, "HSE06": -34, "methods_agree_on_the_sign": "yes"}}, "r²SCAN+rVV10_structure_of_the_wurtzite_phase": {"cell_A": [[9.797, 0.0, 0.0], [0.0, 11.313, 0.0], [0.0, 0.0, 10.331]], "fractional_positions": {"Zn": "0.9999 0.9883 0.9983; 0.1616 0.2310 0.0122; 0.0010 0.1606 0.2533; 0.0061 0.9978 0.4990; 0.1727 0.2568 0.5024; 0.0155 0.1620 0.7515; 0.1736 0.9218 0.2464; 0.0225 0.4972 0.5027; 0.0100 0.6734 0.7655; 0.1752 0.9205 0.7534; 0.3402 0.1625 0.2549; 0.5021 0.4075 0.2577; 0.5076 0.2419 0.4998; 0.5023 0.9021 0.2282; 0.5054 0.7535 0.4942; 0.5028 0.9165 0.7556; 0.8328 0.2426 0.0037; 0.6625 0.1629 0.2426; 0.6670 0.9939 0.4938; 0.8377 0.2378 0.4938; 0.6702 0.1566 0.7518; 0.8262 0.9230 0.2496; 0.6704 0.5039 0.4902; 0.8342 0.7510 0.5144; 0.6629 0.6713 0.7535; 0.8385 0.9198 0.7491", "Mg": "0.1745 0.4117 0.2143; 0.9769 0.4948 0.0162; 0.1794 0.7407 0.9889; 0.1693 0.7547 0.5111; 0.3338 0.9990 0.9975; 0.4926 0.2534 0.9898; 0.3389 0.9964 0.4921; 0.3386 0.1619 0.7445; 0.5125 0.4151 0.7276; 0.3366 0.6713 0.2610; 0.3389 0.4986 0.4836; 0.3452 0.6722 0.7338; 0.6650 0.9995 0.9939; 0.8225 0.4098 0.2597; 0.8147 0.7482 0.9892; 0.6623 0.6676 0.2516", "Y": "0.2283 0.4356 0.8209; 0.9965 0.6776 0.2464; 0.4900 0.5713 0.0237; 0.8494 0.4142 0.7362", "O": "0.9997 0.9932 0.1925; 0.1702 0.2358 0.2025; 0.0097 0.1641 0.4454; 0.1739 0.4156 0.4245; 0.0075 0.9974 0.6903; 0.1758 0.2603 0.7005; 0.9975 0.1545 0.9423; 0.1438 0.4036 0.0079; 0.9869 0.4955 0.2063; 0.1830 0.7540 0.1827; 0.0047 0.6678 0.4556; 0.1703 0.9135 0.4378; 0.0390 0.5089 0.7037; 0.1718 0.7544 0.6983; 0.9950 0.6644 0.9638; 0.1697 0.9102 0.9435; 0.3389 0.9990 0.1893; 0.4990 0.2486 0.1836; 0.3372 0.1651 0.4470; 0.5089 0.4096 0.4482; 0.3367 0.9989 0.6823; 0.5084 0.2446 0.6904; 0.3271 0.1643 0.9357; 0.4535 0.4071 0.9090; 0.3473 0.5071 0.2052; 0.4974 0.7342 0.1846; 0.3315 0.6713 0.4483; 0.5033 0.9150 0.4265; 0.3578 0.5090 0.6693; 0.5077 0.7569 0.6826; 0.3072 0.6280 0.9129; 0.4986 0.9317 0.9368; 0.6641 0.9990 0.1849; 0.8345 0.2454 0.1980; 0.6711 0.1610 0.4349; 0.8446 0.4141 0.4600; 0.6714 0.9949 0.6844; 0.8408 0.2296 0.6857; 0.6636 0.1679 0.9418; 0.8419 0.4001 0.9357; 0.6606 0.5008 0.2038; 0.8143 0.7586 0.1824; 0.6752 0.6703 0.4403; 0.8395 0.9126 0.4411; 0.6697 0.5080 0.6811; 0.8409 0.7477 0.7031; 0.6629 0.6537 0.9356; 0.8308 0.9148 0.9389"}}, "run_times": ["one phase's search with PET-MAD, and its r²SCAN+rVV10 relaxations in our DFT code, 2 runs (94 atoms): 937 to 1,428 s each on 8 vCPUs (AMD EPYC, Intel Xeon).", "r²SCAN+rVV10 relaxations and responses to fields and strains, for 1 phase, in our DFT code (94 atoms): 3,812 s on 16 vCPUs (Intel Xeon).", "the phases relaxed again in r²SCAN, in our DFT code, with steps from PET-MAD (94 atoms): 71 s on 8 vCPUs (Intel Xeon).", "r²SCAN relaxations and responses to fields and strains, for 1 phase, in our DFT code (94 atoms): 1,614 s on 16 vCPUs (AMD EPYC).", "the phases relaxed again in PBEsol, in our DFT code, with steps from PET-MAD (94 atoms): 46 s on 8 vCPUs (Intel Xeon).", "PBEsol relaxations and responses to fields and strains, for 1 phase, in our DFT code (94 atoms): 1,379 s on 16 vCPUs (AMD EPYC).", "the phases relaxed again in LDA, in our DFT code, with steps from PET-MAD (94 atoms): 43 s on 8 vCPUs (Intel Xeon).", "LDA relaxations and responses to fields and strains, for 1 phase, in our DFT code (94 atoms): 6,136 s on 16 vCPUs (Intel Xeon).", "HSE06 relaxations and responses to fields and strains, for 1 phase, in our DFT code (94 atoms): 9,787 s on 16 vCPUs (AMD EPYC)."]}